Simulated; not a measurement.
{"formula": "Y2Pd2Al", "space_group": "Immm", "property": "optical response and colour of a metal", "method": {"name": "r²SCAN", "program": "dft", "known_error": "In our tests on 21 metals, its reflectance near 633 nm missed the measured one by 4 percentage points in the median, but by 19 to 28 in copper, TiN and AuAl₂, and in an earlier test by 38 in VN."}, "notes": ["The spectrum is that of independent particles, without local fields or spin–orbit coupling. The free electrons' damping isn't calculated, but taken as 0.1 eV. The transitions between bands are smeared by 0.1 eV, and their lifetimes, which would smooth peaks and dips, are left out.", "A reflectance is a flat surface's at normal incidence, and the colour is that of its mirror reflection in daylight. They and ε are means over polarisations. The film is free-standing and has that mean ε, and the sunlight is AM1.5G. The sphere is far smaller than the wavelength, and a value for a range is a mean over photon energy. The dip is the lowest clear local minimum from 390 to 750 nm, and its place is only rough.", "The lowest plasmon is taken as the first energy at which ε₁ rises through zero with an ε₂ under 2, or under 5 if that zero is sharp. The strongest peak of energy loss can lie far higher. Over 8 eV ε₁ often grazes zero, so the plasmon can be many eV wide, and another zero could have counted. Its energy hasn't been tested against measurement."], "values": {"unscreened_plasma_energy_of_free_electrons_eV": 4.2, "least_unscreened_plasma_energy_over_polarisations_eV": 2.79, "polarisation_of_plasmon_and_onset": "along a", "lowest_plasmon_eV": 12.54, "interband_onset_eV": null, "reflectance_percent": {"450 nm": 38, "550 nm": 57, "633 nm": 65, "650 nm": 66}, "permittivity_at_633_nm": {"ε1": -8.4, "ε2": 12}, "dip_in_reflectance": {"wavelength_nm": 400, "reflectance_percent": 30}, "interband_ε2": {"0.5 eV": 62, "0.75 eV": 38, "1 eV": 38, "1.25 eV": 28, "1.5 eV": 21, "2 eV": 11, "3 eV": 5.9, "5 eV": 7.1}, "plasmonic_quality_−ε1/ε2_at_633_nm": 0.68, "colour_CIELAB": {"L*": 80, "a*": 0, "b*": 20, "C*": 20}, "sunlight_absorbed_by_an_opaque_piece_percent": 38, "daylight_through_a_10_nm_film_percent": 40, "width_of_hyperbolic_range_eV": 0.0, "absorption_of_a_small_sphere_in_water_um2_per_um3": {"400 to 700 nm": 28, "700 to 1350 nm": 5.0}, "mean_interband_ε2_from_800_to_2500_nm": 35}, "structure": {"cell": {"a": 4.322, "b": 5.671, "c": 8.523}, "sites": [["Y", "4i", 0, 0, 0.2982], ["Pd", "4g", 0, 0.2595, 0], ["Al", "2b", 0, 0.5, 0.5]], "relaxed_in": "r²SCAN", "starting_structure": "a calculated one from the Alexandria database"}, "ground_state": {"method": "r²SCAN", "program": "dft", "energy_above_hull_meV_per_atom": 24, "magnetic_order": "none"}, "notes_on_the_results": {"notes": ["The free electrons' plasma energy is 4.20 eV (5.3 along a, 2.8 along b and 4.1 along c). The plasmon is given for light polarised along a, where the crystal conducts best. That polarisation's ε₁ first rises through zero at 2.75 eV, but with an ε₂ of 3.6 that is too damped to count as a plasmon. With such a loss a zero counts only if its width is under a fifth of its energy, and this one's width is 0.65 eV. The lowest zero that is sharp, or has little loss, is the plasmon at 12.54 eV.", "Up to 8 eV, the mean ε₂ of the transitions between bands has a local peak of 11 at 3.8 eV. For light polarised along a, the ε₂ of the transitions between bands is already over 1 at 0.3 eV, the lowest energy that is looked at, so no onset is given. A clear window, in which it stays under 1 just above the plasmon, is looked for only where the plasmon lies under 5 eV.", "At 633 nm, depending on the polarisation, it reflects 70% along a, 62% along b and 61% along c, a contrast of 9 points.", "Between 0.5 and 5 eV, a small sphere of it in water absorbs with its most prominent peak at 2.55 eV, where its cross-section for each volume is 40 μm² per μm³ and ε is −2.0 + 4.2i for the polarisation that absorbs most. By 5 eV that cross-section has risen further, to 65. The sphere's plasmon needs ε₁ near −3.5 and a small ε₂.", "From 2.76 eV to 4.24 eV, ε₁ is negative for one polarisation and positive for another, and that is the widest of several such stretches. But to count as hyperbolic it has to be larger in size than ε₂ in both, and no such range is 0.05 eV wide. Within that stretch it comes nearest at 3.78 eV, where ε is 3.8 + 9.9i along a, −3.0 + 7.7i along b and 5.3 + 14i along c."]}, "run_times": {"this_property": ["r²SCAN single point with independent-particle optics (5 atoms, 576 k-points, 288-point k-mesh for the optics, 83 bands, k·p interpolation between the k-points): 52 s on 4 vCPUs (Intel Xeon)."]}}